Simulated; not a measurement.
{"formula": "MgPdAgGe", "space_group": "F-43m", "property": "Bader charges", "method": {"name": "r²SCAN, with Bader's analysis of the density", "program": "our DFT code", "known_error": "In our tests on over 100 crystals, our DFT code's and VASP's mean charges of an element differed by 0.01 e in the median, and by about 0.3 e at most, in perchlorates, where our DFT code's match a calculation with all the electrons."}, "notes": ["A Bader charge is not an oxidation state: in a salt it's usually smaller, and in an alloy it also counts how the atoms share the space.", "Our own script averages the atoms' charges, and gives any maximum of the density on a bond between two like atoms of a non-metal or metalloid to those atoms.", "Electrons between the atoms, as in an electride, count as an atom's unless the density has a maximum there."], "structure": {"cell": {"a": 6.383}, "sites": [["Mg", "4a", 0, 0, 0], ["Pd", "4c", 0.25, 0.25, 0.25], ["Ag", "4d", 0.75, 0.75, 0.75], ["Ge", "4b", 0.5, 0.5, 0.5]], "relaxed_in": "r²SCAN", "starting_structure": "a calculated one from the Alexandria database"}, "values": {"mean_charges_e": {"Mg": 1.61, "Pd": -0.95, "Ag": -0.47, "Ge": -0.19}, "mean_basin_volumes_Å3": {"Mg": 5.6, "Pd": 21.6, "Ag": 19.7, "Ge": 18.1}}, "ground_state": {"method": "r²SCAN", "program": "our DFT code", "energy_above_hull_meV_per_atom": 117, "magnetic_order": "none"}, "run_times": {"this_property": ["Our DFT code, r²SCAN single point with Bader charges (4 atoms, 15×15×15 k-mesh): 13 s on 4 vCPUs (Intel Xeon)."]}}